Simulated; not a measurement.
{"formula": "MgNi2Sn4", "space_group": "R-3m", "property": "optical response and colour of a metal", "method": {"name": "r²SCAN", "program": "dft", "known_error": "In our tests on 21 metals, its reflectance near 633 nm missed the measured one by 4 percentage points in the median, but by 19 to 28 in copper, TiN and AuAl₂, and in an earlier test by 38 in VN."}, "notes": ["The spectrum is that of independent particles, without local fields or spin–orbit coupling. The free electrons' damping isn't calculated, but taken as 0.1 eV. The transitions between bands are smeared by 0.1 eV, and their lifetimes, which would smooth peaks and dips, are left out.", "A reflectance is a flat surface's at normal incidence, and the colour is that of its mirror reflection in daylight. They and ε are means over polarisations. The film is free-standing and has that mean ε, and the sunlight is AM1.5G. The sphere is far smaller than the wavelength, and a value for a range is a mean over photon energy. The dip is the lowest clear local minimum from 390 to 750 nm, and its place is only rough.", "The lowest plasmon is taken as the first energy at which ε₁ rises through zero with an ε₂ under 2, or under 5 if that zero is sharp. The strongest peak of energy loss can lie far higher. Over 8 eV ε₁ often grazes zero, so the plasmon can be many eV wide, and another zero could have counted. Its energy hasn't been tested against measurement.", "The remaining notes are on the crystal's structure and ground state.", "r²SCAN puts grey tin, the reference for Sn, about 0.1 eV per atom too far below white tin, the metal (against the real difference in Mehl et al., arXiv:2010.07168). So a metal's formation energy can be about 0.1 eV too high for each Sn atom, as our fit to measured intermetallics also finds, with a wide scatter. That changes its energy above the hull only where elemental Sn is a competing phase."], "structure": {"cell": {"a": 4.278, "c": 27.165}, "sites": [["Mg", "3a", 0, 0, 0], ["Ni", "6c", 0, 0, 0.1012], ["Sn", "6c", 0, 0, 0.201], ["Sn", "6c", 0, 0, 0.3962]], "relaxed_in": "r²SCAN", "starting_structure": "a calculated one from the Open Quantum Materials Database"}, "values": {"unscreened_plasma_energy_of_free_electrons_eV": 5.26, "least_unscreened_plasma_energy_over_polarisations_eV": 3.96, "polarisation_of_plasmon_and_onset": "across c", "lowest_plasmon_eV": 14.42, "interband_onset_eV": null, "reflectance_percent": {"450 nm": 54, "550 nm": 59, "633 nm": 54, "650 nm": 52}, "permittivity_at_633_nm": {"ε1": 5.3, "ε2": 23}, "dip_in_reflectance": {"wavelength_nm": 670, "reflectance_percent": 50}, "interband_ε2": {"0.5 eV": 77, "0.75 eV": 41, "1 eV": 26, "1.25 eV": 24, "1.5 eV": 20, "2 eV": 25, "3 eV": 17, "5 eV": 7.2}, "colour_CIELAB": {"L*": 81, "a*": -3, "b*": 2, "C*": 4}, "sunlight_absorbed_by_an_opaque_piece_percent": 38, "daylight_through_a_10_nm_film_percent": 19, "width_of_hyperbolic_range_eV": 0.0, "absorption_of_a_small_sphere_in_water_um2_per_um3": {"400 to 700 nm": 14, "700 to 1350 nm": 5.7}, "mean_interband_ε2_from_800_to_2500_nm": 33}, "ground_state": {"method": "r²SCAN", "program": "dft", "energy_above_hull_meV_per_atom": 4, "magnetic_order": "none"}, "notes_on_the_results": {"notes": ["The free electrons' plasma energy is 5.26 eV (5.8 across c and 4.0 along c). The plasmon is given for light polarised across c, where the crystal conducts best. That polarisation's ε₁ first rises through zero at 1.85 eV, but with an ε₂ of 17 that is too damped to count as a plasmon. The lowest zero that is sharp, or has little loss, is the plasmon at 14.42 eV.", "Up to 8 eV, the mean ε₂ of the transitions between bands has a local peak of 25 at 2.1 eV. For light polarised across c, the ε₂ of the transitions between bands is already over 1 at 0.3 eV, the lowest energy that is looked at, so no onset is given. A clear window, in which it stays under 1 just above the plasmon, is looked for only where the plasmon lies under 5 eV.", "Between 0.5 and 5 eV, a small sphere of it in water absorbs with its most prominent peak at 1.76 eV, where its cross-section for each volume is 10 μm² per μm³ and ε is −3.7 + 16i for the polarisation that absorbs most. By 5 eV that cross-section has risen further, to 69. The sphere's plasmon needs ε₁ near −3.5 and a small ε₂.", "From 1.28 eV to 1.85 eV, ε₁ is negative for one polarisation and positive for another, and that is the widest of several such stretches. But to count as hyperbolic it has to be larger in size than ε₂ in both, and no such range is 0.05 eV wide. Within that stretch it comes nearest at 1.70 eV, where ε is −5.8 + 17i across c and 6.2 + 18i along c."]}, "run_times": {"this_property": ["r²SCAN single point with independent-particle optics (7 atoms, 400 k-points, 104 bands, k·p interpolation between the k-points): 61 s on 4 vCPUs (AMD EPYC)."]}}